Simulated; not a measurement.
{"formula": "BaIn2As", "space_group": "P4mm", "property": "optical response and colour of a metal", "method": {"name": "r²SCAN+rVV10", "program": "dft", "known_error": "In our tests on 21 metals, its reflectance near 633 nm missed the measured one by 4 percentage points in the median, but by 19 to 28 in copper, TiN and AuAl₂, and in an earlier test by 38 in VN."}, "notes": ["The spectrum is that of independent particles, without local fields or spin–orbit coupling. The free electrons' damping isn't calculated, but taken as 0.1 eV. The transitions between bands are smeared by 0.1 eV, and their lifetimes, which would smooth peaks and dips, are left out.", "A reflectance is a flat surface's at normal incidence, and the colour is that of its mirror reflection in daylight. They and ε are means over polarisations. The film is free-standing and has that mean ε, and the sunlight is AM1.5G. The sphere is far smaller than the wavelength, and a value for a range is a mean over photon energy. The dip is the lowest clear local minimum from 390 to 750 nm, and its place is only rough.", "The lowest plasmon is taken as the first energy at which ε₁ rises through zero with an ε₂ under 2, or under 5 if that zero is sharp. The strongest peak of energy loss can lie far higher. Over 8 eV ε₁ often grazes zero, so the plasmon can be many eV wide, and another zero could have counted. Its energy hasn't been tested against measurement."], "structure": {"cell": {"a": 4.392, "c": 6.238}, "sites": [["Ba", "1a", 0, 0, 0], ["In", "2c", 0.5, 0, 0.4713], ["As", "1b", 0.5, 0.5, 0.7921]], "relaxed_in": "r²SCAN+rVV10", "starting_structure": "a calculated one from the Alexandria database"}, "values": {"unscreened_plasma_energy_of_free_electrons_eV": 3.24, "least_unscreened_plasma_energy_over_polarisations_eV": 0.88, "polarisation_of_plasmon_and_onset": "across c", "lowest_plasmon_eV": 11.02, "interband_onset_eV": 0.62, "reflectance_percent": {"450 nm": 55, "550 nm": 47, "633 nm": 46, "650 nm": 46}, "permittivity_at_633_nm": {"ε1": 9.8, "ε2": 15}, "dip_in_reflectance": {"wavelength_nm": 400, "reflectance_percent": 50}, "interband_ε2": {"0.5 eV": 0.04, "0.75 eV": 4.2, "1 eV": 14, "1.25 eV": 13, "1.5 eV": 13, "2 eV": 15, "3 eV": 16, "5 eV": 5.3}, "colour_CIELAB": {"L*": 74, "a*": 2, "b*": -8, "C*": 8}, "sunlight_absorbed_by_an_opaque_piece_percent": 53, "daylight_through_a_10_nm_film_percent": 26, "width_of_hyperbolic_range_eV": 0.34, "absorption_of_a_small_sphere_in_water_um2_per_um3": {"400 to 700 nm": 9.7, "700 to 1350 nm": 3.9}, "mean_interband_ε2_from_800_to_2500_nm": 9.3}, "ground_state": {"method": "r²SCAN+rVV10", "program": "dft", "energy_above_hull_meV_per_atom": 105, "magnetic_order": "none"}, "notes_on_the_results": {"notes": ["The free electrons' plasma energy is 3.24 eV (3.9 across c and 0.9 along c). The plasmon is given for light polarised across c, where the crystal conducts best. That polarisation's ε₁ first rises through zero at 0.70 eV, but with an ε₂ of 7.7 that is too damped to count as a plasmon. The lowest zero that is sharp, or has little loss, is the plasmon at 11.02 eV.", "Up to 8 eV, the mean ε₂ of the transitions between bands has a local peak of 24 at 2.7 eV. For light polarised across c, the ε₂ of the transitions between bands first reaches 1 at 0.62 eV. A clear window, in which it stays under 1 just above the plasmon, is looked for only where the plasmon lies under 5 eV.", "At 633 nm, depending on the polarisation, it reflects 49% across c and 40% along c, a contrast of 9 points.", "Between 0.5 and 5 eV, a small sphere of it in water absorbs with its most prominent peak at 0.67 eV, where its cross-section for each volume is 6.7 μm² per μm³ and ε is −3.8 + 7.2i for the polarisation that absorbs most. By 5 eV that cross-section has risen further, to 96. The sphere's plasmon needs ε₁ near −3.5 and a small ε₂.", "From 0.3 eV, the lowest energy that is looked at, to 0.64 eV the crystal is hyperbolic: ε₁ is negative for one polarisation and positive for another, and in both larger in size than ε₂. The loss matters least at 0.44 eV, where ε is −51 + 17i across c and 12 + 0.87i along c. Its upper end is set by the negative ε₁, and just beyond it ε is −6.5 + 7.2i across c."]}, "run_times": {"this_property": ["r²SCAN+rVV10 single point with independent-particle optics (4 atoms, 490 k-points, 245-point k-mesh for the optics, 66 bands, k·p interpolation between the k-points): 31 s on 4 vCPUs (AMD EPYC)."]}}